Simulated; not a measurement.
{"formula": "LaNbO4", "space_group": "Cmc2_1", "property": "Raman spectrum", "method": {"name": "harmonic modes at Γ, from force constants, Born charges and Raman tensors by perturbation theory in r²SCAN, with Placzek's formula for a powder's areas at 532 nm and 300 K, off resonance", "program": "The DFT code, with our own scripts for the modes, their symmetries and their areas", "known_error": "In our tests on 40 insulators, half of 110 measured Raman lines were met within 1.4%, and nine in ten within 7%; the line of largest area was the one that is measured strongest in 8 of 10 crystals (whose spectra we took from memory), and no efficiency was set against a measured one."}, "notes": ["Strongest means of largest area. Widths aren't calculated, and a narrow line may stand taller.", "Only a few kinds of bond are examined in naming a mode's motion, so it may also stretch others.", "Stability away from Γ wasn't calculated.", "The remaining notes are on the crystal's structure and ground state.", "In a wide-gap oxide of Ti, V, Nb, Ta, Mo or W, the gap in r²SCAN is typically 0 to 15% below the measured edge of absorption, by our tests."], "caution": "Some of these results are doubtful; see the notes after them.", "structure": {"cell": {"a": 3.947, "b": 14.639, "c": 5.682}, "sites": [["La", "4a", 0, 0.1702, 0], ["Nb", "4a", 0, 0.4148, 0.0497], ["O", "4a", 0, 0.0861, 0.5923], ["O", "4a", 0, 0.2998, 0.2585], ["O", "4a", 0, 0.3377, 0.7868], ["O", "4a", 0, 0.4682, 0.4037]], "relaxed_in": "r²SCAN", "starting_structure": "a calculated one from the Alexandria database"}, "values": {"lines_allowed_by_symmetry": 33, "strongest_line_cm-1": 275, "strongest_line_percent_of_area": 9, "strongest_line_efficiency_1e-9_per_cm_per_sr": 180, "total_efficiency_1e-9_per_cm_per_sr": 2100, "lines": [{"frequency_cm-1": 13, "symmetry": "A2", "area_percent_of_strongest": null, "kinetic_energy_and_motion": "Nb 90%"}, {"frequency_cm-1": 44, "symmetry": "B1", "area_percent_of_strongest": null, "kinetic_energy_and_motion": "Nb 59%, O 34%; stretches Nb–O"}, {"frequency_cm-1": 80, "symmetry": "B2", "area_percent_of_strongest": 87, "kinetic_energy_and_motion": "La 45%, O 36%, Nb 18%"}, {"frequency_cm-1": 93, "symmetry": "A1", "area_percent_of_strongest": 32, "kinetic_energy_and_motion": "La 93%"}, {"frequency_cm-1": 109, "symmetry": "A2", "area_percent_of_strongest": 35, "kinetic_energy_and_motion": "La 89%"}, {"frequency_cm-1": 130, "symmetry": "B1", "area_percent_of_strongest": 30, "kinetic_energy_and_motion": "O 49%, La 42%"}, {"frequency_cm-1": 138, "symmetry": "B2", "area_percent_of_strongest": 31, "kinetic_energy_and_motion": "La 45%, O 29%, Nb 26%"}, {"frequency_cm-1": 141, "symmetry": "A1", "area_percent_of_strongest": 43, "kinetic_energy_and_motion": "O 42%, La 33%, Nb 25%"}, {"frequency_cm-1": 164, "symmetry": "B2", "area_percent_of_strongest": 35, "kinetic_energy_and_motion": "La 53%, O 34%"}, {"frequency_cm-1": 174, "symmetry": "A1", "area_percent_of_strongest": 32, "kinetic_energy_and_motion": "O 42%, Nb 41%, La 17%"}, {"frequency_cm-1": 225, "symmetry": "A2", "area_percent_of_strongest": 71, "kinetic_energy_and_motion": "O 98%"}, {"frequency_cm-1": 238, "symmetry": "B2", "area_percent_of_strongest": 100, "kinetic_energy_and_motion": "O 75%, Nb 22%"}, {"frequency_cm-1": 256, "symmetry": "A1", "area_percent_of_strongest": 26, "kinetic_energy_and_motion": "O 96%"}, {"frequency_cm-1": 266, "symmetry": "B2", "area_percent_of_strongest": 35, "kinetic_energy_and_motion": "O 83%, Nb 16%"}, {"frequency_cm-1": 275, "symmetry": "A1", "area_percent_of_strongest": 100, "kinetic_energy_and_motion": "O 84%, Nb 16%"}, {"frequency_cm-1": 293, "symmetry": "B1", "area_percent_of_strongest": 26, "kinetic_energy_and_motion": "O 96%"}, {"frequency_cm-1": 296, "symmetry": "A1", "area_percent_of_strongest": 57, "kinetic_energy_and_motion": "O 75%, Nb 23%"}, {"frequency_cm-1": 313, "symmetry": "A2", "area_percent_of_strongest": 5, "kinetic_energy_and_motion": "O 100%"}, {"frequency_cm-1": 329, "symmetry": "A2", "area_percent_of_strongest": 3, "kinetic_energy_and_motion": "O 99%"}, {"frequency_cm-1": 344, "symmetry": "A1", "area_percent_of_strongest": 39, "kinetic_energy_and_motion": "O 62%, Nb 34%"}, {"frequency_cm-1": 363, "symmetry": "B2", "area_percent_of_strongest": 21, "kinetic_energy_and_motion": "O 70%, Nb 28%"}, {"frequency_cm-1": 379, "symmetry": "B1", "area_percent_of_strongest": 76, "kinetic_energy_and_motion": "O 100%"}, {"frequency_cm-1": 385, "symmetry": "B2", "area_percent_of_strongest": "<1", "kinetic_energy_and_motion": "O 75%, Nb 23%"}, {"frequency_cm-1": 414, "symmetry": "A1", "area_percent_of_strongest": 44, "kinetic_energy_and_motion": "O 94%"}, {"frequency_cm-1": 417, "symmetry": "B2", "area_percent_of_strongest": 29, "kinetic_energy_and_motion": "O 98%; stretches Nb–O"}, {"frequency_cm-1": 469, "symmetry": "A1", "area_percent_of_strongest": 14, "kinetic_energy_and_motion": "O 98%; stretches Nb–O"}, {"frequency_cm-1": 503, "symmetry": "B2", "area_percent_of_strongest": 8, "kinetic_energy_and_motion": "O 88%; stretches Nb–O"}, {"frequency_cm-1": 524, "symmetry": "A2", "area_percent_of_strongest": 5, "kinetic_energy_and_motion": "O 100%; stretches Nb–O"}, {"frequency_cm-1": 538, "symmetry": "B1", "area_percent_of_strongest": 11, "kinetic_energy_and_motion": "O 100%; stretches Nb–O"}, {"frequency_cm-1": 645, "symmetry": "A1", "area_percent_of_strongest": 80, "kinetic_energy_and_motion": "O 93%; stretches Nb–O"}, {"frequency_cm-1": 670, "symmetry": "B2", "area_percent_of_strongest": 7, "kinetic_energy_and_motion": "O 93%; stretches Nb–O"}, {"frequency_cm-1": 737, "symmetry": "A1", "area_percent_of_strongest": 62, "kinetic_energy_and_motion": "O 90%; stretches Nb–O"}, {"frequency_cm-1": 803, "symmetry": "B2", "area_percent_of_strongest": 24, "kinetic_energy_and_motion": "O 97%; stretches Nb–O"}], "optical_modes_by_where_symmetry_allows_them": {"Raman": "6A2", "Raman and infrared": "11A1 + 5B1 + 11B2"}, "mean_electronic_permittivity": 5.01}, "ground_state": {"method": "r²SCAN", "program": "dft", "energy_above_hull_meV_per_atom": 33, "magnetic_order": "none"}, "notes_on_the_results": {"notes": ["Its lines under 50 cm⁻¹ aren't counted among the strongest, in the shares or in the efficiencies. They lie close to the laser's own line, and their areas go nearly as the inverse square of an unsure frequency. As calculated, and in percent of the strongest line above 50 cm⁻¹, those areas are 219 at 13 and 914 at 44 cm⁻¹.", "The line at 238 cm⁻¹ is 100% as strong as the strongest, so a small error could make them change places.", "In the vibration at 275 cm⁻¹, with the largest move of an atom taken as 0.1 Å, the first-order changes of length include −0.02 to +0.09 Å for Nb–O (1.87 to 2.16 Å long, and changing most at 2.16) and −0.04 to +0.03 Å for La–O (2.40 to 2.74 Å long, and changing most at 2.74).", "For the three strongest lines above 50 cm⁻¹, the sites with at least 15% of the kinetic energy are: O4 (67%) and Nb (16%) in the A1 line at 275 cm⁻¹; O1 (46%), O4 (23%) and Nb (22%) in the B2 line at 238 cm⁻¹; La (45%), Nb (18%) and O3 (15%) in the B2 line at 80 cm⁻¹. An element's sites are numbered in the structure's order.", "The lowest frequency is too near zero to tell whether the crystal would distort, since for such a vibration a real one under 20 cm⁻¹ can't be told from an imaginary one.", "The polar mode at 44 cm⁻¹ is so soft that a small error in the forces would move it far.", "Polar modes are given at their transverse frequencies, with only the Raman area that is scattered within about 15 cm⁻¹ of those. Their longitudinal and oblique waves scatter at other frequencies, up to 838 cm⁻¹, and are left out of the lines, the total and the shares.", "The remaining notes are on the crystal's structure and ground state.", "The crystal lies 33 meV per atom above another structure of this formula, a measured one (COD 1525401) in space group C2/c."]}, "run_times": {"this_property": ["r²SCAN DFPT Γ-point phonons, permittivity and Born charges with their ground state (12 atoms, 60 k-points, further k-points of its own for the field's response): 33 s on 16 vCPUs (Intel Xeon).", "r²SCAN DFPT Γ-point phonons with their ground state (12 atoms, 216 k-points): 54 s on 16 vCPUs (Intel Xeon).", "r²SCAN DFPT Raman tensors and χ⁽²⁾ with their ground state (12 atoms, 48 k-points, 486-point k-mesh for the density and further k-points of its own for the field's response): 2.1 min on 16 vCPUs (Intel Xeon).", "Together these used 57 vCPU-minutes."]}}